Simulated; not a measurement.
{"material": "amorphous Ti₅₇La₃₁Al₁₂ oxide", "nominal_atomic_percent": {"Al": 4.31, "La": 11.13, "O": 64.09, "Ti": 20.47}, "how_its_cells_were_made": "The learned potential PET-MAD-S 1.6 cooled 6 melts of about 101 atoms (starting temperature 3600 to 4100 K) at 79 to 91 K/ps, with its pressure corrected to DFT's, to 45% of their starting temperature, and then to 300 K in a few ps. VASP, in r²SCAN+rVV10 without spin, then relaxed each glass's atoms and volume at 0 K. Springs kept the hot anions from pairing. So fast a quench leaves more disorder than a real glass has, and the composition may really crystallise or unmix.", "cell": "Number 5 of 6. One cell's values scatter about the glass's.", "atoms_in_the_cell": {"Al": 5, "La": 11, "O": 66, "Ti": 21}, "structure": {"method": "A learned potential's quench, last relaxed in r²SCAN+rVV10 by our DFT code.", "cubic_cell_side_angstrom": 10.991, "positions_angstrom": {"Al": [[9.3, 0.93, 5.17], [0.51, 2.87, 6.78], [2.3, 4.14, 10.94], [5.5, 9.33, 1.29], [7.98, 8.95, 6.05]], "La": [[1.36, 9.41, 4.39], [10.81, 6.79, 6.47], [7.2, 2.1, 2.4], [6.33, 2.03, 6.1], [6.97, 6.75, 3.18], [10.76, 2.35, 10.64], [4.52, 8.01, 6.54], [3.14, 1.03, 1.63], [3.04, 2.17, 8.56], [7.16, 7.83, 9.64], [1.44, 5.57, 2.9]], "O": [[9.15, 10.24, 6.36], [4.79, 10.53, 2.38], [4.41, 0.88, 10.49], [6.7, 9.11, 2.79], [0.73, 2.32, 8.38], [8.56, 8.39, 4.48], [3.48, 5.06, 4.26], [2.47, 3.03, 3.08], [6.44, 5.89, 8.04], [8.62, 2.54, 4.32], [10.01, 9.04, 2.44], [9.7, 6.76, 10.4], [0.29, 1.6, 2.08], [0.87, 7.08, 4.54], [3.41, 5.91, 7.03], [0.56, 7.33, 1.23], [4.96, 2.52, 1.83], [2.62, 4.46, 9.25], [10.98, 4.04, 4.01], [4.64, 3.37, 6.95], [9.13, 1.62, 9.14], [5.36, 5.41, 2.16], [8.89, 6.22, 1.81], [0.95, 6.38, 8.56], [2.5, 6.71, 10.71], [1.97, 0.63, 3.96], [2.98, 10.64, 8.51], [1.03, 8.67, 10.11], [6.29, 9.32, 5.72], [7.79, 4.04, 6.55], [3.78, 9.18, 4.7], [8.72, 1.6, 6.81], [5.52, 8.97, 8.51], [1.12, 8.78, 6.72], [2.12, 2.4, 10.89], [10.16, 0.02, 0.12], [7.27, 1.36, 0.03], [5.79, 3.47, 4.08], [8.47, 0.07, 1.84], [2.06, 3.41, 6.21], [7.0, 3.16, 8.76], [1.4, 9.99, 1.74], [7.16, 5.33, 10.68], [0.62, 4.79, 0.21], [6.07, 6.4, 5.37], [6.3, 9.96, 10.81], [9.42, 4.21, 9.49], [10.12, 10.94, 3.87], [8.41, 8.8, 0.44], [3.14, 7.51, 1.97], [5.71, 7.59, 0.94], [3.74, 9.39, 0.1], [10.27, 4.14, 6.78], [0.13, 10.6, 8.38], [4.71, 6.08, 9.93], [3.04, 8.05, 8.45], [4.88, 0.76, 4.86], [5.6, 0.76, 8.36], [8.38, 10.02, 9.11], [8.32, 7.48, 7.06], [8.89, 3.5, 1.12], [8.73, 5.68, 4.88], [10.95, 1.8, 5.48], [4.88, 3.34, 9.96], [3.22, 4.77, 1.29], [7.61, 0.25, 4.38]], "Ti": [[1.03, 2.12, 3.78], [8.75, 3.16, 8.11], [4.46, 3.92, 2.93], [7.4, 5.87, 6.42], [5.26, 10.19, 4.24], [2.13, 8.59, 0.7], [9.7, 7.72, 1.18], [3.02, 6.25, 8.87], [9.44, 0.08, 8.05], [9.44, 4.0, 5.02], [0.57, 6.52, 10.32], [5.97, 4.72, 9.41], [1.57, 9.38, 8.42], [5.93, 1.78, 9.84], [8.37, 9.86, 3.38], [4.24, 6.41, 0.91], [3.54, 4.42, 5.97], [8.88, 4.97, 0.18], [8.19, 10.67, 10.92], [4.58, 10.21, 9.47], [10.59, 10.85, 1.9]]}}, "density": {"method": "The volume that VASP's r²SCAN+rVV10 gave after the learned potential's quench.", "known_error": "It was 4% from the measured density (root mean square) in 45 oxide glasses and dense films.", "g_per_cm3": 4.66}, "thermal_conductivity": {"method": "Calculated by the harmonic theory of Allen and Feldman, in r²SCAN+rVV10 without spin, by our plane-wave PAW DFT code. That relaxed the cell's atoms again at its volume, to 0.003 eV/Å, and found its force constants by perturbation theory, at 500 eV and Γ. They were interpolated to 4×4×4 wavevectors, with the long-ranged forces of the Born charges. A mode's diffusivity sums its couplings to the others by the heat flux, and we gave that sum's delta function a Gaussian's standard deviation of 1.1 meV, which is four spacings of the lower half of the modes. The modes have Bose–Einstein statistics, and the structure is frozen at every temperature. Anharmonicity, the long free paths of sound waves, any electrons' heat and a film's interfaces are left out.", "known_error": "It usually reads low, and it failed its check on films. For about 55 bulk oxide glasses at room temperature, it gave a median 0.8 of the measured value, and 0.65 to 1.1 for eight in ten. About a quarter of those were measured as diffusivities, which we multiplied by our own heat capacities. For 19 oxide and nitride films the median was 0.8 too, but that range was 0.5 to 1.6, and it predicted the changes between one laboratory's films no better than assuming none. In–Zn and In–Ga–Zn oxides read 0.45 to 0.75, and no oxide of Hf or Zr could be checked. Other temperatures are nearly unchecked, and the cold values can be much lower still, as Si₃N₄'s was at 100 K.", "at_300_k_w_per_m_k": 0.909, "along_x_y_and_z_at_300_k_w_per_m_k": [0.894, 0.96, 0.872], "by_temperature_w_per_m_k": {"100 K": 0.421, "150 K": 0.603, "200 K": 0.739, "250 K": 0.838, "300 K": 0.909, "400 K": 0.999, "500 K": 1.05, "600 K": 1.08}}, "dielectric_response": {"method": "Perturbation theory in r²SCAN+rVV10 by our DFT code, on a shifted 2×2×2 mesh, with the ions' part from the harmonic modes at Γ. One soft mode can dominate that part in a cell.", "known_error": "These weren't themselves checked against measurements. In 356 oxide cells both constants were a median 2% above those of a method in VASP, whose static constant erred by about 25% against measured oxides. That one was 1.6 to 1.8 times too high for five of nine films with much La or Zr, and only 0.4 to 0.6 of the four highest measured constants, those of Nb₂O₅, SrTa₂O₆, LaLuO₃ and a bismuth borate.", "electronic_dielectric_constant": 4.59, "static_dielectric_constant": 23.9, "mean_born_charges_e": {"Al": 3.01, "La": 4.37, "O": -2.49, "Ti": 4.83}}, "run_times": ["r²SCAN+rVV10 relaxation, perturbation theory with a field and Allen–Feldman sums in our DFT code (103 atoms): 643 s on 16 vCPUs (AMD EPYC)."]}